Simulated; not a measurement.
{"material": "amorphous SiO₂/largely crystalline HfO₂ with an oxide layer of 75% Li and 25% Sc", "family": "dipole layers between amorphous silica and largely crystalline hafnia", "design": {"dopant": "Li", "codopant": "Sc", "share": 25}, "added_cations_1e14_per_cm2": {"Li": 5.44, "Sc": 1.81}, "method": "Learned potentials made this structure. NEP89 quenched the two films, and PET-MAD relaxed them, and then, with every mass set to 25 u, melted the middle of the stack at 5000 K, held it at 3200 K for 4.5 ps, cooled it to 1400 K in 9 ps and then to 100 K, and relaxed it. r²SCAN at 500 eV (PAW, Γ point, dipole correction) then relaxed it for up to 12 steps, towards 0.12 eV/Å. Atoms tagged 0 stayed where the potentials put them, and those tagged 2 moved as one body. The undoped stacks' and crystalline oxides' values were calculated beforehand in the DFT code, with the same PAW files. A threshold shift is the vacuum step of a blank, which is the same stack with a layer of HfO₂, less this stack's.", "check_against_measurements": "This method missed its check: for six elements, differences between mean shifts were 0.32 V off, where 0.25 was allowed and predicting no change gives 0.44. That supports a large change's direction, and not its size. The other quantities are unchecked. No measured shift was compared for Li. Measured with Sc alone, in other stacks: −0.05 V for a whole film of its oxide, with fixed charge taken out (Adachi et al., ECS Transactions 11(4), 157, 2007).", "limits": "There is no silicon channel, gate metal or fixed charge, and the layer was put at the interface by hand. The potentials have no explicit long-range electrostatics. PET-MAD's energies favour large dipoles more than r²SCAN's do, so it probably exaggerates differences between layers. The slab's free faces can set its gap. The melt's height is fixed by an assumed volume for each oxide, which the added thickness mostly repeats.", "note": "This is one small glass. Its step scatters from glass to glass by 0.6 to 1.2 V, depending on the layer, so only the mean of many is a prediction. A state's shares are as the DFT code divides it among the atoms, and another division would give other shares.", "zero_of_the_shifts": "The blank only adds HfO₂ to HfO₂, which should shift nothing, yet its vacuum step lies 0.26 ± 0.05 V from that of the stack with no layer, for an unknown cause. So the zero of these shifts is unsure by about that much, and those from the blank were mostly more negative than the measured ones.", "threshold_shift_of_all_cells_V": {"mean": -0.676, "standard_error": 0.066, "cells": 127, "mean_from_the_stack_with_no_layer": -0.414}, "r2SCAN": {"vacuum_step_hafnia_less_silica_eV": -0.679, "slab_gap_eV": 3.941, "highest_filled_state_shares": {"O": 0.93, "Si": 0.04, "Hf": 0.0, "Li": 0.03, "Sc": 0.0}, "lowest_empty_state_shares": {"O": 0.39, "Si": 0.0, "Hf": 0.61, "Li": 0.0, "Sc": 0.0}, "threshold_shift_V": -0.841, "largest_force_left_eV_per_angstrom": 0.095, "dopants": {"Li": {"effective_coordination_number": 2.82, "oxygen_bond_angstrom": 1.96, "share_of_its_oxygens_on_Si": 0.77, "share_of_its_oxygens_on_Hf": 0.46}, "Sc": {"effective_coordination_number": 4.57, "oxygen_bond_angstrom": 2.034, "share_of_its_oxygens_on_Si": 0.62, "share_of_its_oxygens_on_Hf": 0.5}}, "Si_O_Si_bridges": 40, "oxygens_on_one_Si": 15, "O_O_bonds": 0}, "structure_from_the_learned_potentials": {"cell_angstrom": [10.5, 10.5, 28.0], "elements": "O Si O Si O O O Si O O Si Si O O Si Si O Si O Si O O O O O O Si O O Si Si O Si O O O O O O O O O Si O Si Si Si Si O O O O O O O O Si Si O O O O Si Si O O Si O O O O Si O O Hf O Hf O O O O O O O Hf Hf O Hf O O O O O O O O O O O Hf O Hf O O O Hf Hf O Hf O Hf O O O O Hf O O O O O Hf Hf Hf O Hf O Hf O O O O O Hf Hf O Hf Hf Hf O Hf O Hf O O Li O O Li Li O O Sc Li O Li Li Sc", "tags": "10011010111001110001011000111001110010000001100101111000100010110011111012112111111111122212211122222221211122212221212122211111222121122221112211111111111111", "positions_angstrom": [[3.769, 0.812, 10.895], [8.084, 5.656, 6.7], [2.458, 1.23, 7.896], [2.348, 0.741, 11.708], [4.078, 6.185, 10.063], [4.621, 7.228, 5.605], [2.44, 3.169, 9.923], [8.967, 0.831, 7.284], [3.84, 7.029, 12.692], [5.791, 8.161, 10.617], [2.868, 3.413, 11.465], [7.81, 8.662, 6.902], [7.625, 8.585, 8.535], [8.415, 7.215, 10.772], [3.131, 6.382, 11.391], [6.199, 8.816, 9.31], [8.011, 5.58, 8.328], [2.859, 3.557, 5.867], [8.404, 7.239, 6.373], [8.928, 8.56, 11.648], [5.014, 1.647, 7.343], [7.707, 9.377, 12.432], [0.226, 6.012, 14.185], [6.356, 9.006, 6.27], [0.539, 3.223, 8.065], [4.599, 8.04, 8.068], [5.09, 1.733, 11.175], [9.186, 4.755, 10.661], [6.266, 6.579, 13.771], [5.016, 5.669, 6.019], [3.93, 6.607, 8.495], [6.109, 0.968, 12.119], [1.223, 7.393, 9.328], [2.539, 4.931, 11.902], [9.648, 1.973, 6.336], [4.716, 5.544, 7.597], [1.122, 0.556, 10.655], [10.43, 6.488, 9.052], [6.643, 5.344, 5.935], [5.637, 10.237, 8.858], [2.336, 6.854, 8.252], [2.965, 3.714, 7.479], [6.07, 1.26, 8.49], [6.804, 1.774, 16.762], [4.7, 6.976, 14.108], [10.417, 3.417, 6.546], [4.815, 8.59, 6.539], [7.572, 0.534, 12.758], [9.85, 0.458, 8.579], [9.38, 9.622, 10.554], [8.772, 1.398, 12.207], [2.031, 2.286, 12.294], [1.836, 7.187, 10.839], [3.967, 4.629, 5.272], [7.546, 1.38, 7.843], [0.984, 8.976, 9.144], [6.155, 1.679, 15.18], [3.644, 0.997, 6.754], [3.87, 9.921, 6.324], [9.304, 4.615, 6.315], [4.455, 3.144, 11.71], [1.226, 3.705, 5.564], [8.962, 5.977, 9.699], [10.124, 4.549, 14.558], [8.76, 9.914, 6.497], [3.258, 1.998, 5.508], [0.113, 10.186, 9.746], [7.32, 0.881, 14.35], [5.875, 2.142, 9.804], [9.981, 3.753, 13.19], [2.429, 10.284, 12.951], [2.073, 2.758, 8.431], [8.647, 4.531, 15.373], [3.141, 8.912, 20.906], [8.41, 3.196, 17.166], [10.467, 7.288, 16.926], [1.389, 7.798, 21.192], [1.401, 7.544, 19.105], [4.847, 10.155, 18.708], [1.493, 10.297, 18.711], [10.105, 2.008, 17.004], [9.715, 4.441, 18.011], [4.96, 2.14, 19.076], [1.497, 8.958, 15.221], [3.234, 0.976, 18.533], [3.177, 6.256, 18.666], [6.249, 6.958, 16.778], [10.14, 10.385, 22.294], [8.388, 3.982, 22.72], [4.887, 3.982, 22.728], [4.526, 8.404, 14.898], [8.391, 1.176, 22.669], [1.392, 9.236, 22.718], [4.748, 0.938, 15.04], [10.084, 8.154, 12.633], [1.642, 5.078, 18.245], [10.139, 8.912, 20.905], [8.388, 9.234, 22.72], [4.889, 6.425, 22.671], [3.141, 5.132, 22.296], [10.136, 1.135, 20.71], [3.141, 10.381, 22.297], [1.386, 6.426, 22.663], [8.265, 2.279, 18.986], [1.385, 1.178, 22.667], [10.129, 0.724, 18.622], [10.318, 6.229, 18.561], [8.364, 10.182, 18.89], [6.64, 10.383, 22.297], [3.142, 3.662, 20.906], [8.388, 2.547, 21.194], [2.99, 2.465, 17.173], [6.635, 3.663, 20.907], [3.141, 1.135, 20.714], [4.89, 9.233, 22.724], [1.208, 3.314, 17.362], [6.634, 6.386, 20.715], [3.238, 10.042, 16.852], [6.637, 8.914, 20.904], [1.265, 2.265, 19.123], [10.139, 6.384, 20.71], [8.388, 7.798, 21.194], [6.638, 5.131, 22.298], [1.472, 8.829, 17.232], [4.97, 7.558, 19.014], [8.452, 8.648, 17.159], [8.373, 7.154, 18.77], [4.875, 8.696, 17.18], [1.392, 3.984, 22.72], [3.14, 6.385, 20.713], [4.893, 1.176, 22.673], [6.871, 4.53, 17.315], [8.391, 6.423, 22.664], [6.462, 5.212, 15.334], [6.407, 6.063, 18.57], [10.14, 3.66, 20.905], [4.889, 7.795, 21.195], [1.391, 2.546, 21.193], [10.14, 5.132, 22.293], [10.11, 9.793, 17.143], [6.607, 0.71, 18.584], [6.672, 9.62, 17.085], [4.888, 2.545, 21.197], [6.638, 1.137, 20.713], [4.351, 5.677, 15.045], [8.805, 3.284, 11.731], [0.869, 4.005, 15.5], [4.688, 5.01, 18.593], [10.334, 5.367, 12.141], [2.25, 5.352, 14.93], [6.11, 3.314, 14.876], [8.566, 8.259, 15.299], [10.344, 7.927, 14.57], [6.623, 7.446, 12.062], [3.131, 7.465, 17.119], [4.746, 3.371, 17.705], [10.404, 1.98, 12.906], [3.275, 10.038, 14.718]]}, "structure_after_r2SCAN": {"cell_angstrom": [10.5, 10.5, 28.0], "elements": "O Si O Si O O O Si O O Si Si O O Si Si O Si O Si O O O O O O Si O O Si Si O Si O O O O O O O O O Si O Si Si Si Si O O O O O O O O Si Si O O O O Si Si O O Si O O O O Si O O Hf O Hf O O O O O O O Hf Hf O Hf O O O O O O O O O O O Hf O Hf O O O Hf Hf O Hf O Hf O O O O Hf O O O O O Hf Hf Hf O Hf O Hf O O O O O Hf Hf O Hf Hf Hf O Hf O Hf O O Li O O Li Li O O Sc Li O Li Li Sc", "tags": "10011010111001110001011000111001110010000001100101111000100010110011111012112111111111122212211122222221211122212221212122211111222121122221112211111111111111", "positions_angstrom": [[3.643, 0.711, 10.829], [8.084, 5.656, 6.7], [2.458, 1.23, 7.896], [2.269, 0.626, 11.722], [4.053, 6.076, 10.028], [4.621, 7.228, 5.605], [2.427, 3.099, 9.935], [8.967, 0.831, 7.284], [3.849, 6.858, 12.613], [5.735, 8.091, 10.558], [2.846, 3.288, 11.487], [7.81, 8.662, 6.902], [7.625, 8.585, 8.535], [8.32, 7.034, 10.692], [3.087, 6.253, 11.336], [6.181, 8.798, 9.291], [8.011, 5.58, 8.328], [2.859, 3.557, 5.867], [8.404, 7.239, 6.373], [8.87, 8.319, 11.585], [5.014, 1.647, 7.343], [7.625, 9.102, 12.343], [0.097, 5.476, 14.052], [6.356, 9.006, 6.27], [0.539, 3.223, 8.065], [4.599, 8.04, 8.068], [4.998, 1.579, 11.142], [9.237, 4.594, 10.537], [6.188, 6.121, 13.682], [5.016, 5.669, 6.019], [3.93, 6.607, 8.495], [5.938, 0.658, 12.024], [1.22, 7.387, 9.324], [2.486, 4.814, 11.878], [9.648, 1.973, 6.336], [4.716, 5.544, 7.597], [0.959, 0.531, 10.739], [10.43, 6.488, 9.052], [6.643, 5.344, 5.935], [5.637, 10.237, 8.858], [2.336, 6.854, 8.252], [2.965, 3.714, 7.479], [6.07, 1.26, 8.49], [6.55, 1.161, 16.639], [4.63, 6.516, 14.025], [10.417, 3.417, 6.546], [4.815, 8.59, 6.539], [7.418, 0.243, 12.619], [9.85, 0.458, 8.579], [9.37, 9.403, 10.522], [8.552, 1.131, 11.987], [2.03, 2.167, 12.328], [1.835, 7.133, 10.821], [3.967, 4.629, 5.272], [7.546, 1.38, 7.843], [0.984, 8.976, 9.144], [5.951, 1.152, 15.056], [3.644, 0.997, 6.754], [3.87, 9.921, 6.324], [9.304, 4.615, 6.315], [4.428, 2.996, 11.737], [1.226, 3.705, 5.564], [8.984, 5.877, 9.668], [9.956, 4.009, 14.386], [8.76, 9.914, 6.497], [3.258, 1.998, 5.508], [0.045, 10.127, 9.756], [7.2, 0.497, 14.225], [5.836, 2.094, 9.831], [9.825, 3.321, 12.963], [2.296, 10.083, 12.894], [2.073, 2.758, 8.431], [8.479, 3.952, 15.182], [2.928, 8.141, 20.738], [8.226, 2.507, 16.987], [10.262, 6.608, 16.768], [1.176, 7.027, 21.023], [1.197, 6.817, 18.938], [4.637, 9.451, 18.588], [1.274, 9.578, 18.56], [9.901, 1.307, 16.803], [9.536, 3.722, 17.844], [4.74, 1.434, 18.908], [1.356, 8.339, 15.076], [3.011, 0.283, 18.372], [2.977, 5.543, 18.488], [6.074, 6.319, 16.652], [9.927, 9.614, 22.126], [8.175, 3.212, 22.552], [4.674, 3.211, 22.56], [4.427, 7.892, 14.887], [8.178, 0.406, 22.501], [1.178, 8.466, 22.55], [4.581, 0.369, 14.875], [9.982, 7.832, 12.581], [1.444, 4.379, 18.036], [9.926, 8.142, 20.737], [8.175, 8.464, 22.552], [4.676, 5.654, 22.502], [2.928, 4.361, 22.128], [9.923, 0.364, 20.542], [2.928, 9.611, 22.129], [1.173, 5.656, 22.495], [8.073, 1.568, 18.799], [1.172, 0.407, 22.499], [9.918, 0.023, 18.435], [10.119, 5.518, 18.386], [8.163, 9.474, 18.722], [6.426, 9.612, 22.128], [2.929, 2.892, 20.737], [8.175, 1.776, 21.026], [2.773, 1.76, 16.987], [6.422, 2.893, 20.739], [2.928, 0.365, 20.546], [4.677, 8.462, 22.556], [1.001, 2.618, 17.159], [6.421, 5.615, 20.546], [3.045, 9.398, 16.722], [6.424, 8.143, 20.736], [1.053, 1.55, 18.932], [9.926, 5.614, 20.542], [8.175, 7.027, 21.026], [6.425, 4.361, 22.13], [1.284, 8.138, 17.086], [4.752, 6.829, 18.87], [8.228, 7.956, 17.033], [8.172, 6.447, 18.636], [4.676, 8.028, 17.059], [1.179, 3.214, 22.552], [2.928, 5.615, 20.545], [4.68, 0.405, 22.504], [6.772, 3.918, 17.151], [8.178, 5.653, 22.496], [6.348, 4.669, 15.191], [6.2, 5.358, 18.422], [9.927, 2.89, 20.737], [4.676, 7.025, 21.027], [1.178, 1.776, 21.025], [9.927, 4.362, 22.125], [9.903, 9.096, 16.956], [6.394, 0.015, 18.423], [6.465, 8.975, 16.937], [4.675, 1.774, 21.029], [6.425, 0.367, 20.544], [4.2, 5.158, 14.811], [8.685, 3.032, 11.47], [0.662, 3.381, 15.318], [4.487, 4.3, 18.337], [10.304, 4.977, 12.068], [2.102, 4.777, 14.696], [5.883, 2.781, 14.784], [8.33, 7.578, 15.17], [10.148, 7.368, 14.488], [6.48, 7.282, 12.04], [2.932, 6.79, 16.964], [4.52, 2.636, 17.497], [10.232, 1.589, 12.595], [3.098, 9.491, 14.619]]}, "run_times": ["melt and quench of 2 cells with the learned potential PET-MAD, 64 runs (158 atoms): 2,094 to 6,253 s each on 4 vCPUs (AMD EPYC, Intel Xeon).", "r²SCAN relaxation, 127 runs (158 atoms): 86 to 1,004 s each on 16 vCPUs (AMD EPYC, Intel Xeon).", "HSE06 single point, 4 runs (158 atoms): 359 to 595 s each on 16 vCPUs (AMD EPYC, Intel Xeon)."]}